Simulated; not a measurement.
{"material": "amorphous Al₄₅Si₂₅Ge₁₉La₁₁ oxide", "family": "silicate glasses and oxynitrides", "design": {"base": "Al", "second": "Si", "second_percent": 25, "third": "La", "third_percent": 11, "fourth": "Ge", "fourth_percent": 19, "nitrogen": 0}, "nominal_atomic_percent": {"Al": 16.54, "Ge": 6.99, "La": 4.04, "O": 63.24, "Si": 9.19}, "method": "One cell of this glass, which learned potentials quenched from the melt and DFT then relaxed. One cell's values scatter about the glass's. Springs kept the hot anions from pairing. So fast a quench leaves more disorder than a real glass has, and the composition may really crystallise or unmix. VASP then calculated the cells in r²SCAN+rVV10 at one k-point, without spin. A cell counts as relaxed if no force is over 0.15 eV/Å. A learned potential proposes how the ions follow a strain or a field, and directions in which it slides are pinned. That can leave one cell's modulus a fifth too high. The moduli are Voigt's averages, an upper bound. Neighbours are counted within 1.32 times the cation's usual distance to its three nearest anions, and their means are over the cations. The mean bond length averages each kind of bond's median. The formation energy is from the elements' crystals and molecules, whose runs had their own cutoff and k-meshes, with no correction. ε∞ and the Born charges are plain r²SCAN's. The spectrum is VASP's r²SCAN+U, with a U of 3 eV on La's 4f shell, in Dudarev's form. It is of independent electrons on a 2×2×2 mesh, with the empty bands raised by HSE06's shift from r²SCAN+U's levels. Tauc's line is fitted where α is 30,000 to 200,000 per cm, and no gap is given where it ends well below the cells' lowest transitions. The index is at 633 nm, from ε∞ in a finite field, with that spectrum's dispersion.", "check_against_measurements": {"summary": "Against measurements on dense films and bulk glasses of oxides and oxynitrides, this method's mean error, and its root-mean-square error in a change, were: density 1% low and 5% (45 cases); Young's modulus 18% low and 21% (29 cases); index 1% high and 3% (34 cases); dielectric constant κ 3% low and 37% (76 cases); Tauc gap 13% low and 23% (31 cases, and 1 with no value). Over amorphous materials of all sorts, they were 1% high and 2% for 50 bond lengths, and 1% high and 13% for 53 coordination numbers. No formation energy or thermal conductivity was compared. Those cases had no U on La, so the Tauc gap and the index with it haven't been compared with measurements.", "properties": {"density": {"bar": "met", "least_change_taken_as_resolved": "12%"}, "Young's modulus": {"bar": "missed, with an error in a change of 21% (23% among films), against a bar of 11% and 64% for predicting no change", "least_change_taken_as_resolved": "26%"}, "refractive index": {"bar": "missed, with an error in a change of 4.1% among films, against a bar of 3.5% and 19% for predicting no change", "least_change_taken_as_resolved": "7%"}, "dielectric constant κ": {"bar": "missed, with an error in a change of 37% (45% among films), against a bar of 15% and 90% for predicting no change", "least_change_taken_as_resolved": "45%"}, "Tauc gap": {"bar": "missed, with an error in a change of 23%, against a bar of 9% and 39% for predicting no change", "least_change_taken_as_resolved": "26%"}, "mean bond length": {"bar": "missed, with an error in a change of 2.7% among films, against a bar of 2% and 22% for predicting no change", "least_change_taken_as_resolved": "4%"}, "mean coordination number": {"bar": "missed, with an error in a change of 13% (15% among films), against a bar of 10% and 69% for predicting no change", "least_change_taken_as_resolved": "17%"}}}, "atoms_in_the_cell": {"Al": 18, "Ge": 7, "La": 4, "O": 65, "Si": 9}, "density_g_per_cm3": 3.555, "youngs_modulus_gpa": 102.414, "mean_coordination": 4.816, "mean_bond_length_angstrom": 1.912, "formation_energy_ev_per_atom": -2.899, "static_dielectric_constant": 8.121, "refractive_index": 1.672, "tauc_gap_ev": 5.608, "bulk_modulus_gpa": 67.843, "shear_modulus_gpa": 41.018, "electronic_dielectric_constant": 2.749, "hse06_gap_between_levels_at_gamma_ev": 5.192, "failures": [], "structure_from_the_learned_potential": {"cubic_cell_side_angstrom": 11.027, "positions_angstrom": {"Al": [[1.58, 9.547, 2.663], [3.653, 7.526, 4.565], [3.58, 4.275, 0.638], [7.514, 3.491, 4.692], [0.995, 9.589, 5.157], [1.381, 0.239, 0.522], [10.137, 3.276, 3.413], [10.206, 9.845, 7.106], [8.719, 5.703, 0.443], [0.063, 1.427, 8.758], [4.75, 2.879, 4.616], [8.168, 2.966, 1.582], [3.199, 4.995, 3.703], [10.273, 0.392, 4.235], [4.91, 9.77, 2.375], [2.2, 8.272, 7.438], [0.066, 2.743, 0.433], [9.372, 10.892, 10.172]], "Ge": [[2.919, 5.067, 6.56], [7.347, 2.047, 8.724], [3.116, 1.59, 2.06], [2.193, 8.071, 0.702], [0.735, 5.349, 1.96], [10.569, 4.816, 9.192], [7.486, 8.614, 0.783]], "La": [[5.483, 0.886, 10.974], [7.254, 8.741, 5.207], [1.749, 2.057, 5.848], [6.484, 5.215, 9.519]], "O": [[10.289, 4.789, 7.462], [0.209, 4.653, 3.452], [0.729, 6.011, 9.583], [9.043, 3.436, 5.507], [10.853, 3.065, 9.67], [4.129, 6.52, 3.084], [10.534, 2.157, 7.233], [0.005, 1.968, 4.15], [4.876, 4.206, 3.211], [8.271, 3.337, 8.044], [0.643, 8.735, 6.737], [8.508, 6.935, 4.537], [4.343, 0.524, 8.472], [3.417, 1.987, 3.713], [9.376, 6.192, 1.978], [1.028, 9.431, 0.793], [10.86, 10.896, 5.836], [3.086, 4.772, 10.053], [2.855, 7.357, 10.323], [4.474, 1.976, 6.211], [6.209, 4.317, 5.468], [9.126, 5.556, 9.782], [5.919, 9.417, 0.866], [3.461, 8.465, 6.215], [0.093, 9.999, 3.587], [1.922, 0.215, 2.254], [2.54, 6.58, 7.91], [1.647, 2.127, 0.913], [9.879, 2.5, 1.692], [8.363, 3.685, 3.19], [7.159, 1.524, 1.79], [6.736, 1.026, 7.442], [5.161, 10.481, 6.201], [4.118, 2.628, 0.9], [2.464, 4.672, 2.056], [0.013, 4.559, 0.607], [1.85, 3.951, 7.271], [6.347, 10.49, 3.348], [10.189, 10.811, 8.596], [2.624, 6.139, 5.109], [8.663, 9.594, 11.006], [7.771, 4.201, 0.46], [2.007, 8.528, 4.085], [8.064, 1.054, 9.969], [6.022, 2.828, 9.532], [2.573, 9.531, 8.54], [2.848, 0.168, 10.52], [6.44, 2.067, 4.272], [6.905, 6.066, 7.457], [1.163, 7.02, 1.692], [4.555, 5.158, 7.239], [3.292, 8.887, 1.795], [2.512, 10.734, 5.447], [1.72, 1.035, 8.278], [3.298, 3.902, 5.113], [4.466, 9.161, 4.092], [7.457, 6.999, 0.071], [7.943, 8.36, 2.481], [5.402, 6.922, 5.367], [10.877, 0.802, 10.71], [4.996, 5.344, 0.854], [8.582, 0.584, 3.931], [6.825, 6.037, 2.712], [8.664, 9.251, 6.716], [4.427, 0.347, 1.84]], "Si": [[5.831, 5.689, 6.332], [2.325, 6.051, 9.464], [9.564, 3.423, 7.013], [5.169, 0.844, 7.074], [8.266, 6.809, 2.989], [3.86, 9.861, 5.459], [2.816, 0.022, 8.917], [7.119, 0.854, 3.309], [5.339, 5.577, 2.424]]}}, "structure_relaxed_by_dft": {"cubic_cell_side_angstrom": 10.991, "positions_angstrom": {"Al": [[1.565, 9.508, 2.639], [3.629, 7.493, 4.532], [3.526, 4.25, 0.625], [7.465, 3.479, 4.647], [0.993, 9.555, 5.139], [1.368, 0.278, 0.52], [10.069, 3.253, 3.47], [10.176, 9.807, 7.096], [8.933, 5.591, 0.441], [0.069, 1.434, 8.732], [4.726, 2.885, 4.617], [8.161, 2.917, 1.56], [3.138, 4.978, 3.671], [10.242, 0.386, 4.217], [4.91, 9.714, 2.361], [2.2, 8.254, 7.421], [0.047, 2.771, 0.432], [9.357, 10.871, 10.159]], "Ge": [[2.874, 5.061, 6.534], [7.336, 2.081, 8.699], [3.11, 1.579, 2.07], [2.177, 8.062, 0.674], [0.626, 5.392, 2.002], [10.559, 4.816, 9.049], [7.527, 8.56, 0.841]], "La": [[5.449, 0.9, 10.927], [7.218, 8.642, 5.223], [1.746, 2.047, 5.833], [6.585, 5.269, 9.539]], "O": [[10.251, 4.801, 7.325], [0.196, 4.628, 3.497], [0.718, 6.017, 9.553], [9.03, 3.388, 5.413], [10.854, 3.093, 9.621], [4.088, 6.501, 3.041], [10.484, 2.145, 7.208], [0.029, 1.951, 4.149], [4.824, 4.19, 3.198], [8.238, 3.362, 7.963], [0.642, 8.698, 6.721], [8.417, 6.773, 4.581], [4.348, 0.511, 8.451], [3.411, 1.962, 3.729], [9.413, 6.169, 2.038], [1.018, 9.431, 0.746], [10.822, 10.851, 5.818], [3.021, 4.712, 10.005], [2.871, 7.309, 10.291], [4.449, 1.986, 6.21], [6.166, 4.277, 5.458], [9.125, 5.551, 9.68], [5.928, 9.313, 0.887], [3.462, 8.434, 6.2], [0.083, 9.954, 3.564], [1.9, 0.22, 2.246], [2.516, 6.56, 7.871], [1.628, 2.167, 0.924], [9.869, 2.466, 1.719], [8.306, 3.683, 3.147], [7.129, 1.497, 1.773], [6.726, 1.047, 7.421], [5.158, 10.457, 6.168], [4.106, 2.624, 0.919], [2.382, 4.688, 2.021], [10.83, 4.615, 0.633], [1.798, 3.957, 7.272], [6.343, 10.424, 3.35], [10.168, 10.772, 8.58], [2.576, 6.128, 5.07], [8.679, 9.606, 0.074], [7.861, 4.163, 0.424], [2.004, 8.503, 4.068], [8.066, 1.081, 9.932], [6.025, 2.863, 9.528], [2.572, 9.492, 8.544], [2.844, 0.207, 10.498], [6.396, 2.052, 4.248], [6.863, 6.091, 7.419], [1.109, 7.045, 1.675], [4.511, 5.136, 7.217], [3.27, 8.867, 1.78], [2.505, 10.695, 5.441], [1.721, 1.034, 8.24], [3.254, 3.893, 5.096], [4.458, 9.116, 4.068], [7.602, 6.951, 0.119], [7.951, 8.3, 2.557], [5.342, 6.865, 5.318], [10.847, 0.848, 10.66], [4.962, 5.305, 0.825], [8.563, 0.626, 3.912], [6.795, 5.994, 2.664], [8.632, 9.222, 6.695], [4.424, 0.332, 1.843]], "Si": [[5.787, 5.659, 6.316], [2.317, 6.021, 9.423], [9.531, 3.41, 6.932], [5.164, 0.848, 7.051], [8.238, 6.727, 3.015], [3.859, 9.824, 5.431], [2.815, 0.029, 8.896], [7.087, 0.837, 3.298], [5.3, 5.55, 2.397]]}}, "run_times": ["melt and quench on the learned potential PET-MAD-S 1.6 (with VASP's single points, to correct its pressure), 6 runs (98 to 103 atoms): 5,322 to 7,241 s each on 4 vCPUs (AMD EPYC).", "r²SCAN+rVV10 relaxation in VASP, 6 runs (98 to 103 atoms): 475 to 1,817 s each on 16 vCPUs (AMD EPYC, Intel Xeon).", "r²SCAN response to a field in VASP, 4 runs (98 to 103 atoms): 1,982 to 2,247 s each on 16 vCPUs (AMD EPYC, Intel Xeon).", "r²SCAN+rVV10 force constants in VASP, 4 runs (98 to 103 atoms): 1,220 to 1,776 s each on 16 vCPUs (AMD EPYC, Intel Xeon).", "r²SCAN+rVV10 elastic constants in VASP, with no result: 2,482 s on 16 vCPUs (AMD EPYC).", "HSE06 levels in VASP, 4 runs (98 to 103 atoms): 192 to 318 s each on 16 vCPUs (AMD EPYC, Intel Xeon).", "r²SCAN+rVV10 elastic constants in VASP, 5 runs (98 to 103 atoms): 1,840 to 2,942 s each on 16 vCPUs (AMD EPYC, Intel Xeon).", "r²SCAN+U levels in VASP, 4 runs (98 to 103 atoms): 163 to 205 s each on 4 vCPUs (AMD EPYC).", "r²SCAN+U optical spectrum in VASP, 4 runs (98 to 103 atoms): 500 to 976 s each on 16 vCPUs (AMD EPYC, Intel Xeon)."]}